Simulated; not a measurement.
{"material": "amorphous Zr₁O₁.₄₅N₀.₃₆ on SiGe", "family": "amorphous insulators on silicon, germanium and other cubic channels", "design": {"channel": "SiGe", "host": "Zr", "guest": null, "share": 0.4, "nitrogen": 0.2}, "what": "one periodic stack of amorphous Zr₁O₁.₄₅N₀.₃₆ and SiGe(001), with two interfaces", "formula": "Zr42Ge44N18O73Si44", "method": "A stack is periodic, with two abrupt interfaces on SiGe(001), and has no native oxide, interlayer, hydrogen or fixed charge. The insulator has just enough extra anions to take the electrons of the faces' cut bonds. The channel is an unstrained, ordered cell of eight atoms, and not a random alloy. The insulator was melted and quenched between the faces by the learned potential PET-MAD, with every mass set to 25 u, under restraints that keep the channel whole, its back bonds free of anions, the anions apart and the film unpolarised. Then r²SCAN relaxed it for up to about eight steps at one k-point, with the channel's inner planes held, and lined up the two sides by the potentials at their atoms. The insulator's edges are medians over 6 cells of the glass alone, which PET-MAD quenched and r²SCAN relaxed. They are from PBE0 with 1/ε∞ of exact exchange, in one snapshot of PET-MAD's zero-point and 300 K vibrations. The channel's edges are HSE06's at r²SCAN's lattice, with the valence edge raised as spin–orbit coupling raises r²SCAN's. The code is our DFT code, but for the channel's lattice and spin–orbit shift and the glass's ε∞, which are VASP's.", "check_against_measurements": {"summary": "This method failed its check, against internal photoemission from one group on 12 channels and photoemission from seven groups on silicon. Between channels, a change in the insulator's conduction edge over the channel's valence edge was 0.68 eV off (root mean square), where 0.5 was allowed and predicting no change gives 0.70. A change of insulator was 0.69 eV off for electrons, against 0.64, and 0.87 for holes, against 0.92. Without silica, both were about twice as far off as predicting no change. Against internal photoemission, the conduction edges of insulators other than silica lay 0.5 eV too low on silicon, on average, and 0.5 eV too high on germanium. Barriers for holes were 0.7 eV too high on average, and Al₂O₃'s and HfO₂'s on silicon 0.9 to 2.3 eV too high. Nine of the alloy channels weren't compared, SiGe among them. The channel's gap, which the barrier for electrons subtracts, is unchecked, as are the density, the permittivity and the bonds.", "properties": {}}, "caveats": ["The potential feels no long-range field, and it sets where the ions near the interface end up, and so the interface's dipole. Melting eight pairs again in r²SCAN moved their mean barriers by up to 0.7 eV, and the standard errors leave that out.", "A stack has a gap if r²SCAN gives it over 0.3 eV at its one k-point. The others are averaged in, and the mean is unsound if they are the majority.", "By our own rule, a cell is partly crystallised if its cations' strongest Bragg peak is over half a perfect crystal's. Glassy ones have 0.15 to 0.4 of it, and some lie between.", "The hybrid's gaps of these glasses can miss those of real films by about 2 eV either way. Silica's is 9.9 eV against a measured 8.9 (Afanas'ev and Stesmans, 2000)."], "this_stack": {"electron_barrier_ev": 1.836, "hole_barrier_ev": 1.423, "r2scan_gap_at_one_k_point_ev": 0.23}, "mean_of_all_stacks": {"electron_barrier_ev": 1.095, "hole_barrier_ev": 2.163, "percent_with_a_gap": 70.0}, "partly_crystallised": false, "strongest_bragg_peak_of_the_cations": 0.251, "mean_atom_of_the_channel_faces": {"bonds_to_insulator_anions": 1.875, "bonds_to_insulator_cations": 0.0, "bonds_along_the_face": 0.125, "share_with_under_four_bonds": 0.0}, "largest_force_left_ev_angstrom": 0.116, "quench_ps": 13.8, "structure_from_learned_potential": {"lattice_angstrom": [[11.106, 0.0, 0.0], [0.0, 11.106, 0.0], [0.0, 0.0, 30.655]], "sites_fractional": [["Si", 0.0202, 0.0181, 0.4648], ["Ge", 0.2268, 0.234, 0.4505], ["Si", 0.038, 0.5377, 0.4557], ["Ge", 0.2528, 0.7477, 0.4404], ["Si", 0.5402, 0.0479, 0.4537], ["Ge", 0.7029, 0.213, 0.4489], ["Si", 0.5161, 0.5332, 0.4565], ["Ge", 0.7333, 0.7381, 0.4472], ["Si", 0.1136, 0.3793, 0.4085], ["Ge", 0.3833, 0.1298, 0.4082], ["Si", 0.1117, 0.8855, 0.4093], ["Ge", 0.3909, 0.6229, 0.4016], ["Si", 0.6114, 0.3785, 0.4101], ["Ge", 0.8794, 0.1225, 0.4132], ["Si", 0.6186, 0.8869, 0.408], ["Ge", 0.8848, 0.6224, 0.408], ["Si", 0.9988, 0.2489, 0.364], ["Ge", 0.2477, 0.0027, 0.364], ["Si", 0.0026, 0.7524, 0.3627], ["Ge", 0.2476, 0.4974, 0.3625], ["Si", 0.5015, 0.2542, 0.3618], ["Ge", 0.7526, 0.0025, 0.3635], ["Si", 0.5081, 0.7573, 0.3607], ["Ge", 0.7472, 0.498, 0.3645], ["Si", 0.1223, 0.125, 0.317], ["Ge", 0.3778, 0.375, 0.317], ["Si", 0.1223, 0.625, 0.317], ["Ge", 0.3778, 0.875, 0.317], ["Si", 0.6223, 0.125, 0.317], ["Ge", 0.8778, 0.375, 0.317], ["Si", 0.6223, 0.625, 0.317], ["Ge", 0.8778, 0.875, 0.317], ["Si", 0.0027, 0.0, 0.2717], ["Ge", 0.2472, 0.25, 0.2717], ["Si", 0.0027, 0.5, 0.2717], ["Ge", 0.2472, 0.75, 0.2717], ["Si", 0.5027, 0.0, 0.2717], ["Ge", 0.7472, 0.25, 0.2717], ["Si", 0.5027, 0.5, 0.2717], ["Ge", 0.7472, 0.75, 0.2717], ["Si", 0.1223, 0.375, 0.2264], ["Ge", 0.3778, 0.125, 0.2264], ["Si", 0.1223, 0.875, 0.2264], ["Ge", 0.3778, 0.625, 0.2264], ["Si", 0.6223, 0.375, 0.2264], ["Ge", 0.8778, 0.125, 0.2264], ["Si", 0.6223, 0.875, 0.2264], ["Ge", 0.8778, 0.625, 0.2264], ["Si", 0.0027, 0.25, 0.1811], ["Ge", 0.2472, 0.0, 0.1811], ["Si", 0.0027, 0.75, 0.1811], ["Ge", 0.2472, 0.5, 0.1811], ["Si", 0.5027, 0.25, 0.1811], ["Ge", 0.7472, 0.0, 0.1811], ["Si", 0.5027, 0.75, 0.1811], ["Ge", 0.7472, 0.5, 0.1811], ["Si", 0.1223, 0.125, 0.1359], ["Ge", 0.3778, 0.375, 0.1359], ["Si", 0.1223, 0.625, 0.1359], ["Ge", 0.3778, 0.875, 0.1359], ["Si", 0.6223, 0.125, 0.1359], ["Ge", 0.8778, 0.375, 0.1359], ["Si", 0.6223, 0.625, 0.1359], ["Ge", 0.8778, 0.875, 0.1359], ["Si", 0.9999, 0.9998, 0.0908], ["Ge", 0.2568, 0.2469, 0.0896], ["Si", 0.0017, 0.5027, 0.0891], ["Ge", 0.2495, 0.7496, 0.0879], ["Si", 0.5005, 0.0004, 0.0885], ["Ge", 0.7546, 0.245, 0.0915], ["Si", 0.5025, 0.5, 0.0896], ["Ge", 0.7507, 0.7499, 0.0876], ["Si", 0.1302, 0.3763, 0.0476], ["Ge", 0.3876, 0.1293, 0.0391], ["Si", 0.1183, 0.8805, 0.045], ["Ge", 0.386, 0.6273, 0.0409], ["Si", 0.6312, 0.3712, 0.0487], ["Ge", 0.8794, 0.1212, 0.0436], ["Si", 0.6191, 0.8745, 0.0428], ["Ge", 0.8875, 0.6318, 0.0392], ["Si", 0.0268, 0.2352, 0.0055], ["Ge", 0.2232, 0.0242, 0.9986], ["Si", 0.0272, 0.749, 0.9931], ["Ge", 0.2255, 0.5274, 0.9988], ["Si", 0.5419, 0.241, 0.9986], ["Ge", 0.7291, 0.0156, 0.9959], ["Si", 0.5301, 0.73, 0.9948], ["Ge", 0.7338, 0.5112, 0.9998], ["N", 0.2363, 0.7726, 0.7492], ["O", 0.9638, 0.3289, 0.9728], ["Zr", 0.562, 0.8192, 0.8886], ["O", 0.7575, 0.9614, 0.9423], ["Zr", 0.4353, 0.0926, 0.5612], ["Zr", 0.8751, 0.2573, 0.8301], ["O", 0.5155, 0.9963, 0.8919], ["O", 0.7069, 0.6896, 0.8915], ["N", 0.8586, 0.5323, 0.6737], ["O", 0.5012, 0.6848, 0.5711], ["Zr", 0.3328, 0.4048, 0.7214], ["Zr", 0.4009, 0.5573, 0.8368], ["N", 0.3326, 0.2332, 0.5946], ["Zr", 0.3765, 0.3743, 0.9179], ["Zr", 0.1246, 0.9629, 0.8962], ["O", 0.0355, 0.3176, 0.8704], ["Zr", 0.7229, 0.0568, 0.6199], ["O", 0.2365, 0.954, 0.9474], ["O", 0.7206, 0.912, 0.863], ["Zr", 0.1606, 0.4057, 0.8314], ["N", 0.3329, 0.3764, 0.852], ["Zr", 0.4018, 0.7236, 0.7244], ["Zr", 0.3652, 0.3734, 0.5468], ["N", 0.1999, 0.5858, 0.8398], ["Zr", 0.6641, 0.5154, 0.8865], ["Zr", 0.084, 0.7306, 0.8027], ["O", 0.6033, 0.1293, 0.7371], ["N", 0.5739, 0.1533, 0.5979], ["O", 0.5128, 0.4497, 0.6938], ["Zr", 0.6487, 0.2902, 0.5569], ["Zr", 0.8049, 0.5652, 0.6069], ["O", 0.2431, 0.4859, 0.9394], ["O", 0.2695, 0.2945, 0.5001], ["O", 0.7604, 0.9135, 0.7634], ["O", 0.0646, 0.0783, 0.7015], ["O", 0.682, 0.6837, 0.6357], ["O", 0.3893, 0.7754, 0.659], ["Zr", 0.0741, 0.2326, 0.7462], ["Zr", 0.5381, 0.8103, 0.6167], ["O", 0.4336, 0.5744, 0.7684], ["O", 0.1491, 0.6309, 0.4547], ["O", 0.6851, 0.2792, 0.6599], ["Zr", 0.0114, 0.4027, 0.6543], ["N", 0.4061, 0.9201, 0.5858], ["Zr", 0.2265, 0.1781, 0.647], ["O", 0.8805, 0.8058, 0.6901], ["O", 0.4681, 0.3228, 0.7641], ["O", 0.0522, 0.2343, 0.6231], ["O", 0.1098, 0.1347, 0.9803], ["O", 0.0174, 0.237, 0.5264], ["N", 0.7992, 0.0542, 0.6836], ["O", 0.2307, 0.0418, 0.8557], ["O", 0.6279, 0.6251, 0.9838], ["O", 0.4944, 0.0201, 0.5019], ["O", 0.2525, 0.5251, 0.556], ["Zr", 0.8522, 0.8513, 0.5521], ["Zr", 0.5942, 0.4711, 0.7552], ["Zr", 0.5071, 0.3006, 0.6445], ["O", 0.6956, 0.9028, 0.58], ["O", 0.4637, 0.7314, 0.8475], ["O", 0.7995, 0.4193, 0.8583], ["Zr", 0.0033, 0.1242, 0.5744], ["O", 0.5786, 0.4647, 0.8252], ["Zr", 0.4139, 0.1317, 0.7449], ["N", 0.733, 0.1358, 0.8271], ["O", 0.975, 0.9802, 0.5142], ["O", 0.9598, 0.1343, 0.7873], ["O", 0.9509, 0.9826, 0.875], ["O", 0.4991, 0.3439, 0.9657], ["O", 0.0449, 0.9053, 0.7733], ["Zr", 0.1345, 0.6388, 0.9085], ["O", 0.835, 0.2178, 0.8991], ["O", 0.5891, 0.7585, 0.7176], ["Zr", 0.8887, 0.4702, 0.7468], ["O", 0.4387, 0.945, 0.7382], ["O", 0.155, 0.0326, 0.6006], ["N", 0.0246, 0.6115, 0.7524], ["O", 0.5011, 0.2567, 0.5221], ["O", 0.7539, 0.4598, 0.9434], ["Zr", 0.346, 0.6838, 0.5442], ["O", 0.5607, 0.2331, 0.8801], ["Zr", 0.1263, 0.6666, 0.7013], ["N", 0.9327, 0.3112, 0.7088], ["Zr", 0.6983, 0.0953, 0.8925], ["O", 0.289, 0.5775, 0.701], ["N", 0.9194, 0.774, 0.8311], ["O", 0.9858, 0.7994, 0.9442], ["Zr", 0.7633, 0.2212, 0.7127], ["N", 0.9986, 0.5142, 0.5069], ["O", 0.627, 0.6255, 0.4646], ["Zr", 0.0743, 0.5923, 0.575], ["O", 0.5177, 0.4018, 0.5898], ["O", 0.1704, 0.3348, 0.6862], ["O", 0.2002, 0.7464, 0.5808], ["O", 0.3271, 0.2041, 0.9234], ["O", 0.7542, 0.2849, 0.4986], ["O", 0.9101, 0.9754, 0.6056], ["Zr", 0.8831, 0.955, 0.8065], ["N", 0.1381, 0.6538, 0.9782], ["Zr", 0.8586, 0.8121, 0.8907], ["Zr", 0.7568, 0.6849, 0.6966], ["O", 0.4926, 0.7854, 0.9481], ["O", 0.9922, 0.368, 0.7902], ["O", 0.2116, 0.3546, 0.7692], ["O", 0.1398, 0.1019, 0.465], ["O", 0.1426, 0.7976, 0.8732], ["O", 0.7913, 0.8027, 0.4946], ["O", 0.7424, 0.4503, 0.5602], ["O", 0.1167, 0.843, 0.6753], ["O", 0.4386, 0.5121, 0.5002], ["Zr", 0.6264, 0.949, 0.7224], ["N", 0.9138, 0.6968, 0.5776], ["O", 0.9834, 0.5576, 0.903], ["O", 0.326, 0.7784, 0.4899], ["O", 0.1038, 0.5673, 0.6435], ["N", 0.3788, 0.2406, 0.6883], ["O", 0.6321, 0.1414, 0.9745], ["Zr", 0.1925, 0.9491, 0.7314], ["O", 0.2328, 0.1123, 0.7579], ["O", 0.7388, 0.5844, 0.7525], ["N", 0.7337, 0.3421, 0.7675], ["O", 0.4856, 0.5252, 0.8986], ["O", 0.6009, 0.9478, 0.6569], ["O", 0.284, 0.0145, 0.6737], ["Zr", 0.9072, 0.3767, 0.5326], ["Zr", 0.5904, 0.2551, 0.8146], ["Zr", 0.2583, 0.8879, 0.6228], ["O", 0.8156, 0.1848, 0.5783], ["Zr", 0.9519, 0.9587, 0.6714], ["O", 0.4533, 0.1307, 0.8108], ["Zr", 0.3887, 0.1137, 0.8736], ["Zr", 0.9154, 0.3862, 0.915], ["N", 0.9613, 0.4482, 0.5915]]}, "structure_after_r2scan": {"lattice_angstrom": [[11.106, 0.0, 0.0], [0.0, 11.106, 0.0], [0.0, 0.0, 30.655]], "sites_fractional": [["Si", 0.016, 0.0139, 0.4661], ["Ge", 0.2226, 0.2295, 0.4538], ["Si", 0.0369, 0.5351, 0.4594], ["Ge", 0.2501, 0.7439, 0.4446], ["Si", 0.5395, 0.0447, 0.4544], ["Ge", 0.6986, 0.2104, 0.4501], ["Si", 0.5108, 0.5301, 0.4583], ["Ge", 0.7283, 0.7339, 0.4503], ["Si", 0.1141, 0.3776, 0.41], ["Ge", 0.3799, 0.1275, 0.409], ["Si", 0.1115, 0.8809, 0.4111], ["Ge", 0.3858, 0.6218, 0.4031], ["Si", 0.6098, 0.3767, 0.411], ["Ge", 0.8769, 0.1218, 0.4145], ["Si", 0.6179, 0.8836, 0.4084], ["Ge", 0.8828, 0.6213, 0.4096], ["Si", 0.9979, 0.2478, 0.3655], ["Ge", 0.2453, 0.0, 0.3651], ["Si", 0.0013, 0.7503, 0.3637], ["Ge", 0.2458, 0.4954, 0.3632], ["Si", 0.4991, 0.2531, 0.3626], ["Ge", 0.752, 0.0004, 0.364], ["Si", 0.5056, 0.7541, 0.3619], ["Ge", 0.7458, 0.4965, 0.3656], ["Si", 0.1223, 0.125, 0.317], ["Ge", 0.3778, 0.375, 0.317], ["Si", 0.1223, 0.625, 0.317], ["Ge", 0.3778, 0.875, 0.317], ["Si", 0.6223, 0.125, 0.317], ["Ge", 0.8778, 0.375, 0.317], ["Si", 0.6223, 0.625, 0.317], ["Ge", 0.8778, 0.875, 0.317], ["Si", 0.0027, 0.0, 0.2717], ["Ge", 0.2472, 0.25, 0.2717], ["Si", 0.0027, 0.5, 0.2717], ["Ge", 0.2472, 0.75, 0.2717], ["Si", 0.5027, 0.0, 0.2717], ["Ge", 0.7472, 0.25, 0.2717], ["Si", 0.5027, 0.5, 0.2717], ["Ge", 0.7472, 0.75, 0.2717], ["Si", 0.1223, 0.375, 0.2264], ["Ge", 0.3778, 0.125, 0.2264], ["Si", 0.1223, 0.875, 0.2264], ["Ge", 0.3778, 0.625, 0.2264], ["Si", 0.6223, 0.375, 0.2264], ["Ge", 0.8778, 0.125, 0.2264], ["Si", 0.6223, 0.875, 0.2264], ["Ge", 0.8778, 0.625, 0.2264], ["Si", 0.0027, 0.25, 0.1811], ["Ge", 0.2472, 0.0, 0.1811], ["Si", 0.0027, 0.75, 0.1811], ["Ge", 0.2472, 0.5, 0.1811], ["Si", 0.5027, 0.25, 0.1811], ["Ge", 0.7472, 0.0, 0.1811], ["Si", 0.5027, 0.75, 0.1811], ["Ge", 0.7472, 0.5, 0.1811], ["Si", 0.1223, 0.125, 0.1359], ["Ge", 0.3778, 0.375, 0.1359], ["Si", 0.1223, 0.625, 0.1359], ["Ge", 0.3778, 0.875, 0.1359], ["Si", 0.6223, 0.125, 0.1359], ["Ge", 0.8778, 0.375, 0.1359], ["Si", 0.6223, 0.625, 0.1359], ["Ge", 0.8778, 0.875, 0.1359], ["Si", 0.9991, 0.999, 0.0911], ["Ge", 0.2555, 0.2469, 0.0901], ["Si", 0.0002, 0.504, 0.0899], ["Ge", 0.2477, 0.7494, 0.0882], ["Si", 0.4992, 0.9996, 0.089], ["Ge", 0.7537, 0.245, 0.0927], ["Si", 0.5018, 0.4999, 0.0901], ["Ge", 0.7508, 0.7479, 0.088], ["Si", 0.1277, 0.3777, 0.0492], ["Ge", 0.3822, 0.1255, 0.0396], ["Si", 0.1137, 0.8763, 0.0447], ["Ge", 0.3821, 0.624, 0.0412], ["Si", 0.629, 0.3684, 0.0501], ["Ge", 0.8754, 0.1202, 0.0448], ["Si", 0.6179, 0.8724, 0.044], ["Ge", 0.8849, 0.6274, 0.0382], ["Si", 0.0211, 0.2384, 0.0087], ["Ge", 0.2165, 0.0215, 0.9996], ["Si", 0.023, 0.7446, 0.9923], ["Ge", 0.2209, 0.5248, 0.0001], ["Si", 0.5361, 0.238, 0.0016], ["Ge", 0.7261, 0.0126, 0.9976], ["Si", 0.5293, 0.7256, 0.9972], ["Ge", 0.732, 0.5022, 0.0], ["N", 0.2243, 0.7477, 0.7483], ["O", 0.9555, 0.3262, 0.9746], ["Zr", 0.5528, 0.8012, 0.8888], ["O", 0.7538, 0.9584, 0.9445], ["Zr", 0.4316, 0.0787, 0.561], ["Zr", 0.8671, 0.2329, 0.8296], ["O", 0.5055, 0.9784, 0.8935], ["O", 0.6998, 0.6726, 0.8924], ["N", 0.8542, 0.5177, 0.678], ["O", 0.4986, 0.6662, 0.5757], ["Zr", 0.3222, 0.3911, 0.7212], ["Zr", 0.394, 0.5364, 0.836], ["N", 0.332, 0.2204, 0.5968], ["Zr", 0.3719, 0.3595, 0.9192], ["Zr", 0.112, 0.9447, 0.8952], ["O", 0.0296, 0.2985, 0.8707], ["Zr", 0.7179, 0.048, 0.6253], ["O", 0.219, 0.9534, 0.948], ["O", 0.7091, 0.8922, 0.8651], ["Zr", 0.152, 0.3866, 0.8304], ["N", 0.3224, 0.3584, 0.8541], ["Zr", 0.3845, 0.6916, 0.7203], ["Zr", 0.3619, 0.3611, 0.5505], ["N", 0.1944, 0.5667, 0.8404], ["Zr", 0.6594, 0.4986, 0.8848], ["Zr", 0.0856, 0.7058, 0.8012], ["O", 0.5962, 0.1007, 0.7449], ["N", 0.5691, 0.1371, 0.5977], ["O", 0.5065, 0.4283, 0.6935], ["Zr", 0.6434, 0.278, 0.5589], ["Zr", 0.7991, 0.5573, 0.6118], ["O", 0.242, 0.475, 0.9425], ["O", 0.2608, 0.2849, 0.5043], ["O", 0.7543, 0.8568, 0.757], ["O", 0.0651, 0.0604, 0.6991], ["O", 0.689, 0.6832, 0.6432], ["O", 0.3825, 0.7617, 0.6576], ["Zr", 0.0685, 0.212, 0.7447], ["Zr", 0.5352, 0.7996, 0.6177], ["O", 0.4191, 0.5452, 0.7671], ["O", 0.1475, 0.6286, 0.4619], ["O", 0.6739, 0.2257, 0.666], ["Zr", 0.0037, 0.3857, 0.6551], ["N", 0.406, 0.9059, 0.5853], ["Zr", 0.2197, 0.1624, 0.6468], ["O", 0.9175, 0.7645, 0.6922], ["O", 0.4634, 0.3035, 0.7645], ["O", 0.0475, 0.2216, 0.6227], ["O", 0.1094, 0.1398, 0.9862], ["O", 0.0045, 0.2292, 0.5269], ["N", 0.7957, 0.0161, 0.6891], ["O", 0.2205, 0.0299, 0.8577], ["O", 0.6293, 0.6222, 0.9892], ["O", 0.4971, 0.0095, 0.5022], ["O", 0.251, 0.5111, 0.5598], ["Zr", 0.8475, 0.8416, 0.5558], ["Zr", 0.5873, 0.4501, 0.7541], ["Zr", 0.5003, 0.2754, 0.6463], ["O", 0.6921, 0.89, 0.5851], ["O", 0.4538, 0.7095, 0.8486], ["O", 0.7942, 0.3984, 0.8584], ["Zr", 0.996, 0.1133, 0.5742], ["O", 0.5707, 0.446, 0.8245], ["Zr", 0.4033, 0.1207, 0.7476], ["N", 0.7219, 0.1165, 0.8283], ["O", 0.9698, 0.9732, 0.515], ["O", 0.9351, 0.1133, 0.7805], ["O", 0.9421, 0.9642, 0.8698], ["O", 0.4924, 0.3415, 0.9692], ["O", 0.0386, 0.8842, 0.7688], ["Zr", 0.1313, 0.6193, 0.9082], ["O", 0.829, 0.1991, 0.9001], ["O", 0.5713, 0.7358, 0.7195], ["Zr", 0.8798, 0.4483, 0.7472], ["O", 0.4148, 0.9322, 0.7395], ["O", 0.1516, 0.0208, 0.5979], ["N", 0.0184, 0.5853, 0.7556], ["O", 0.4957, 0.2475, 0.5233], ["O", 0.7472, 0.4503, 0.9437], ["Zr", 0.3473, 0.6675, 0.5452], ["O", 0.5538, 0.2177, 0.8819], ["Zr", 0.0952, 0.6567, 0.6997], ["N", 0.9222, 0.2904, 0.7085], ["Zr", 0.689, 0.0794, 0.8931], ["O", 0.2727, 0.5566, 0.6984], ["N", 0.916, 0.7541, 0.8296], ["O", 0.9747, 0.7945, 0.9446], ["Zr", 0.7656, 0.1845, 0.7196], ["N", 0.9919, 0.5091, 0.5097], ["O", 0.6219, 0.6215, 0.4672], ["Zr", 0.0696, 0.5806, 0.5763], ["O", 0.5148, 0.3854, 0.5933], ["O", 0.1589, 0.3155, 0.6881], ["O", 0.1965, 0.7321, 0.58], ["O", 0.3289, 0.1891, 0.9279], ["O", 0.7472, 0.2775, 0.5007], ["O", 0.9056, 0.9656, 0.6085], ["Zr", 0.8813, 0.9212, 0.7996], ["N", 0.1345, 0.6498, 0.9782], ["Zr", 0.8514, 0.7954, 0.8884], ["Zr", 0.7591, 0.6838, 0.7048], ["O", 0.4897, 0.7741, 0.95], ["O", 0.987, 0.3415, 0.7901], ["O", 0.2088, 0.3324, 0.7697], ["O", 0.1356, 0.0972, 0.4671], ["O", 0.1376, 0.7785, 0.8746], ["O", 0.7826, 0.7928, 0.4988], ["O", 0.7361, 0.4392, 0.5653], ["O", 0.1246, 0.8307, 0.6728], ["O", 0.4327, 0.5087, 0.5021], ["Zr", 0.6049, 0.9242, 0.7246], ["N", 0.9094, 0.6887, 0.5824], ["O", 0.9789, 0.5407, 0.9046], ["O", 0.3286, 0.773, 0.4929], ["O", 0.095, 0.5513, 0.6445], ["N", 0.3688, 0.2242, 0.6897], ["O", 0.6267, 0.1378, 0.9791], ["Zr", 0.2012, 0.9296, 0.7286], ["O", 0.2229, 0.0919, 0.7591], ["O", 0.7319, 0.5653, 0.7543], ["N", 0.7272, 0.3206, 0.7693], ["O", 0.4823, 0.5055, 0.8984], ["O", 0.5841, 0.9415, 0.6604], ["O", 0.2822, 0.0012, 0.6712], ["Zr", 0.8978, 0.3701, 0.5342], ["Zr", 0.581, 0.2363, 0.8154], ["Zr", 0.2531, 0.8751, 0.6201], ["O", 0.8089, 0.1727, 0.5816], ["Zr", 0.9534, 0.9349, 0.6726], ["O", 0.4394, 0.117, 0.8137], ["Zr", 0.3791, 0.0976, 0.8764], ["Zr", 0.9085, 0.3671, 0.9143], ["N", 0.9535, 0.4381, 0.5933]]}, "definitions": "The barrier for holes is the channel's valence edge less the insulator's, and that for electrons is the insulator's conduction edge less the channel's. By our own rule, the glass's valence edge passes over one filled level for every 20 anions, which in oxides usually puts it 0.2 to 0.7 eV under the highest, and with nitrogen can put it further. Its conduction edge passes over up to as many empty levels that are spread over fewer than ten atoms.", "run_times": ["r²SCAN and HSE06 on the channel's crystal in our DFT code (8 atoms): 40 s on 16 vCPUs (AMD EPYC).", "melt, quench and vibrations of the glass with PET-MAD, 6 runs (101 atoms): 2,112 to 2,162 s each on 4 vCPUs (AMD EPYC).", "r²SCAN relaxation of the glass in our DFT code, 6 runs (101 atoms): 88 to 740 s each on 16 vCPUs (AMD EPYC).", "levels of the glass in our DFT code, once with HSE06 and twice with dielectric-dependent PBE0, 6 runs (101 atoms): 194 to 850 s each on 16 vCPUs (AMD EPYC, Intel Xeon).", "melt and quench of the insulator on the channel with PET-MAD, 10 runs (221 atoms): 585 to 2,025 s each on 16 vCPUs (AMD EPYC, Intel Xeon).", "r²SCAN relaxation of the stack in our DFT code, 10 runs (221 atoms): 168 to 364 s each on 16 vCPUs (AMD EPYC)."]}